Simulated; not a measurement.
{"formula": "SrGeSeO6", "space_group": "P312", "property": "effective masses", "method": {"name": "r²SCAN without spin–orbit coupling or phonons, as the bare bands' conductivity masses, averaged over each edge's carriers at 300 K", "program": "The DFT code and BoltzTraP2 26.3.1", "known_error": "We have no test on bands as narrow as its holes', whose masses depend strongly on the functional, and whose real carriers often hop as small polarons, while in our tests the electrons' masses of 12 semiconductors were 8% off HSE06's."}, "notes": ["A carrier's mass is the harmonic mean over directions.", "The distance to the next band is the least at one k-point, among the states within 0.1 eV of the edge.", "Coordinates of k are in the reciprocal axes of the conventional cell.", "The remaining notes are on the crystal's structure and ground state.", "The gap in r²SCAN is typically 20 to 30% too narrow, by our tests."], "values": {"electron_mass_mₑ": 0.61, "electron_masses_by_direction_mₑ": {"in the ab plane": 0.57, "along c": 0.73}, "electron_density_of_states_mass_mₑ": 0.6, "effective_density_of_conduction_states_at_300_K_per_cm3": 1.2e+19, "conduction_bottom_at": "Γ", "distance_to_the_next_conduction_band_eV": 3.01, "hole_mass_mₑ": 8.0, "hole_masses_by_direction_mₑ": {"in the ab plane": 8.8, "along c": 6.8}, "hole_density_of_states_mass_mₑ": 21, "effective_density_of_valence_states_at_300_K_per_cm3": 2.4e+21, "valence_top_at": "near k = (0.25, 0, 0)", "distance_to_the_next_valence_band_eV": 0.03}, "structure": {"cell": {"a": 4.903, "c": 5.443}, "sites": [["Sr", "1a", 0, 0, 0], ["Ge", "1d", "1/3", "2/3", 0.5], ["Se", "1f", "2/3", "1/3", 0.5], ["O", "6l", 0.3882, 0.013, 0.6908]], "relaxed_in": "r²SCAN", "starting_structure": "a calculated one from the Open Quantum Materials Database"}, "ground_state": {"method": "r²SCAN", "program": "dft", "energy_above_hull_meV_per_atom": 112, "magnetic_order": "none"}, "run_times": {"this_property": ["r²SCAN single point with band energies, 3 runs (9 atoms, 96 k-points): from 9 s (bands at 37 k-points) to 16 s (bands at 81 k-points) on 4 vCPUs (AMD EPYC), summing to 35 s.", "r²SCAN single point with band energies, 3 runs (9 atoms, 96 k-points): from 8 s to 19 s (both of those: bands at 320 k-points) on 16 vCPUs, summing to 38 s.", "BoltzTraP2, band interpolation and Boltzmann transport (9 atoms, 4 bands, 374 irreducible k-points): 12 s on 4 vCPUs (AMD EPYC).", "Together these used 13 vCPU-minutes."]}}